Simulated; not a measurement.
{"formula": "Mg4Cu3", "space_group": "I4/mmm", "property": "Bader charges", "method": {"name": "r²SCAN, with Bader's analysis of the density", "program": "our DFT code", "known_error": "In our tests on over 100 crystals, our DFT code's and VASP's mean charges of an element differed by 0.01 e in the median, and by about 0.3 e at most, in perchlorates, where our DFT code's match a calculation with all the electrons."}, "notes": ["Sites are numbered by element in the order of the structure's list, and are given only where an element's atoms differ by 0.05 e or more.", "A Bader charge is not an oxidation state: in a salt it's usually smaller, and in an alloy it also counts how the atoms share the space.", "Our own script averages the atoms' charges, and gives any maximum of the density on a bond between two like atoms of a non-metal or metalloid to those atoms.", "Electrons between the atoms, as in an electride, count as an atom's unless the density has a maximum there."], "structure": {"cell": {"a": 3.112, "c": 23.974}, "sites": [["Mg", "4e", 0, 0, 0.1601], ["Mg", "4e", 0, 0, 0.4354], ["Cu", "2a", 0, 0, 0], ["Cu", "4e", 0, 0, 0.2745]], "relaxed_in": "r²SCAN", "starting_structure": "a calculated one from the Alexandria database"}, "values": {"mean_charges_e": {"Mg": 1.24, "Cu": -1.66}, "charges_of_unlike_sites_e": {"Cu1": -2.46, "Cu2": -1.25}, "mean_basin_volumes_Å3": {"Mg": 9.3, "Cu": 26.3}}, "ground_state": {"method": "r²SCAN", "program": "our DFT code", "energy_above_hull_meV_per_atom": 68, "magnetic_order": "none"}, "run_times": {"this_property": ["Our DFT code, r²SCAN single point with Bader charges (7 atoms, 1,024 k-points): 50 s on 4 vCPUs (Intel Xeon)."]}}